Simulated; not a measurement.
{"material": "amorphous SiO₂/largely crystalline HfO₂ with an oxide layer of 50% Gd and 50% Y", "family": "dipole layers between amorphous silica and largely crystalline hafnia", "design": {"dopant": "Y", "codopant": "Gd", "share": 50}, "added_cations_1e14_per_cm2": {"Gd": 3.63, "Y": 3.63}, "method": "Learned potentials made this structure. NEP89 quenched the two films, and PET-MAD relaxed them, and then, with every mass set to 25 u, melted the middle of the stack at 5000 K, held it at 3200 K for 4.5 ps, cooled it to 1400 K in 9 ps and then to 100 K, and relaxed it. r²SCAN in VASP at 420 eV (PAW, Γ point, dipole correction) then relaxed it for up to 12 steps, towards 0.12 eV/Å. Atoms tagged 0 stayed where the potentials put them, and those tagged 2 moved as one body. A threshold shift is the vacuum step of a blank, which is the same stack with a layer of HfO₂, less this stack's. The learned potential is poor for open 4f shells, so it melted Y in place of Gd, and only the DFT relaxation tells the two apart. There Gd is trivalent, with its 4f electrons held in the core, so their levels are left out of the gap. Our DFT code has no PAW file of Eu, Gd or Yb with 4f in the core, so VASP calculated these cells. The undoped ones are our DFT code's.", "check_against_measurements": "This method missed its check: for six elements, differences between mean shifts were 0.32 V off, where 0.25 was allowed and predicting no change gives 0.44. That supports a large change's direction, and not its size. The other quantities are unchecked. Measured with Gd alone, in other stacks: about −0.35 V from a cap of unknown dose, though +0.11 V without the gate's silicon overlayer (Caraveo-Frescas et al., Applied Physics Letters, 2012). Measured with Y alone, in other stacks: −0.14 V for 0.1 nm of its oxide, and −0.22 V for 0.7 nm (Zheng et al., IEEE Transactions on Electron Devices, 2022).", "limits": "There is no silicon channel, gate metal or fixed charge, and the layer was put at the interface by hand. The potentials have no explicit long-range electrostatics. PET-MAD's energies favour large dipoles more than r²SCAN's do, so it probably exaggerates differences between layers. The slab's free faces can set its gap. The melt's height is fixed by an assumed volume for each oxide, which the added thickness mostly repeats.", "note": "This is one small glass. Its step scatters from glass to glass by 0.6 to 1.2 V, depending on the layer, so only the mean of many is a prediction. A state's shares are of its weight inside VASP's PAW spheres, and another division would give other shares.", "zero_of_the_shifts": "The blank only adds HfO₂ to HfO₂, which should shift nothing, yet its vacuum step lies 0.26 ± 0.05 V from that of the stack with no layer, for an unknown cause. So the zero of these shifts is unsure by about that much, and those from the blank were mostly more negative than the measured ones.", "threshold_shift_of_all_cells_V": {"mean": -0.5, "standard_error": 0.072, "cells": 128, "mean_from_the_stack_with_no_layer": -0.236}, "r2SCAN": {"vacuum_step_hafnia_less_silica_eV": -0.544, "slab_gap_eV": 3.978, "highest_filled_state_shares": {"O": 0.95, "Si": 0.0, "Hf": 0.05, "Gd": 0.0, "Y": 0.0}, "lowest_empty_state_shares": {"O": 0.25, "Si": 0.04, "Hf": 0.36, "Gd": 0.24, "Y": 0.1}, "threshold_shift_V": -0.627, "largest_force_left_eV_per_angstrom": 0.291, "dopants": {"Gd": {"effective_coordination_number": 5.17, "oxygen_bond_angstrom": 2.293, "share_of_its_oxygens_on_Si": 0.38, "share_of_its_oxygens_on_Hf": 0.57}, "Y": {"effective_coordination_number": 5.23, "oxygen_bond_angstrom": 2.276, "share_of_its_oxygens_on_Si": 0.37, "share_of_its_oxygens_on_Hf": 0.58}}, "Si_O_Si_bridges": 43, "oxygens_on_one_Si": 10, "O_O_bonds": 0}, "structure_from_the_learned_potentials": {"cell_angstrom": [10.5, 10.5, 29.0], "elements": "O O O O O Si Si O O O O O O O Si O O Si O O O Si Si Si Si O O Si O O O Si O Si O O O O O O O Si O O O Si O Si O O Si Si O O Si O Si O O Si Si O O O Si O Si O O Si O Si Hf Hf Hf Hf Hf O O O O Hf O O Hf O Hf Hf Hf O O O O Hf O Hf O O O O O O O O O O O O O O O Hf Hf O Hf O Hf O O O Hf O Hf O O O O Hf O Hf O Hf Hf Hf O O O O O O O O O Hf O O O O Gd Y O O Y O O O Gd O O Y Gd O Gd Y", "tags": "11101111001111100001111010001011000001101101100001000001001011000110000121212121212221212211122211122221221121121221221211112211111121221221221111111111111111111111", "positions_angstrom": [[2.58, 10.14, 10.418], [0.047, 0.002, 10.147], [2.183, 4.447, 9.915], [6.349, 4.383, 5.682], [6.985, 8.995, 9.26], [2.558, 7.154, 11.809], [1.864, 4.265, 11.488], [3.837, 6.922, 10.821], [3.03, 7.819, 6.035], [0.044, 4.913, 8.413], [1.291, 8.158, 11.357], [8.948, 5.204, 11.644], [7.189, 0.812, 10.787], [5.137, 4.657, 10.662], [1.176, 9.888, 11.193], [4.617, 9.996, 6.203], [5.6, 1.878, 5.689], [1.66, 4.864, 8.469], [2.139, 3.711, 7.437], [1.684, 5.781, 12.057], [6.232, 6.602, 12.003], [7.101, 1.749, 12.081], [2.607, 9.892, 8.791], [7.954, 4.515, 5.947], [5.375, 6.261, 10.672], [3.749, 8.804, 8.384], [10.024, 2.492, 7.368], [2.183, 3.877, 5.816], [5.761, 2.668, 12.24], [4.959, 3.397, 7.762], [7.607, 2.304, 15.567], [9.392, 3.68, 11.332], [3.728, 3.622, 5.386], [8.817, 10.15, 6.083], [9.662, 0.844, 5.351], [1.021, 2.878, 5.221], [1.15, 9.013, 8.381], [7.188, 0.798, 13.438], [6.182, 6.574, 9.294], [2.187, 6.271, 7.874], [0.471, 3.477, 11.725], [4.592, 3.285, 11.27], [5.723, 0.973, 8.161], [9.607, 8.192, 9.553], [3.112, 0.909, 8.227], [6.803, 7.678, 8.234], [1.872, 5.429, 5.407], [10.202, 9.527, 8.865], [5.679, 7.827, 7.065], [0.781, 10.336, 12.65], [5.149, 3.364, 6.134], [10.038, 2.383, 5.74], [9.385, 9.998, 7.584], [8.171, 4.303, 7.562], [5.798, 0.552, 6.579], [4.329, 2.239, 10.09], [9.48, 3.697, 8.31], [8.848, 3.365, 5.2], [8.397, 2.746, 12.246], [4.233, 8.568, 6.87], [7.011, 9.637, 10.789], [9.147, 3.208, 9.806], [7.244, 10.468, 6.2], [8.555, 5.945, 5.43], [9.135, 7.288, 6.149], [3.188, 3.531, 12.085], [4.443, 1.922, 8.527], [8.223, 7.359, 7.508], [0.26, 7.228, 6.327], [1.817, 6.752, 6.363], [8.934, 8.699, 5.348], [6.939, 0.916, 15.049], [0.912, 1.346, 23.363], [4.483, 4.891, 19.71], [3.506, 3.096, 22.278], [9.525, 3.021, 16.198], [8.754, 6.596, 22.255], [8.911, 3.115, 20.11], [2.39, 4.844, 21.983], [8.816, 6.732, 20.115], [7.635, 4.847, 21.97], [5.612, 6.384, 16.588], [4.877, 3.1, 23.752], [7.319, 10.09, 23.788], [6.171, 1.344, 23.374], [5.485, 1.269, 15.678], [3.507, 6.598, 22.276], [6.325, 2.773, 17.154], [8.752, 10.096, 22.254], [2.063, 3.093, 23.8], [0.803, 3.698, 17.065], [4.982, 9.834, 18.008], [9.591, 1.314, 17.697], [6.172, 4.846, 23.372], [10.121, 3.095, 23.73], [0.916, 4.843, 23.365], [4.183, 9.425, 14.998], [6.33, 4.981, 19.072], [1.228, 7.305, 19.014], [4.916, 1.352, 21.793], [4.917, 8.346, 21.792], [7.32, 6.596, 23.786], [2.062, 6.596, 23.792], [6.043, 6.63, 14.702], [7.636, 8.345, 21.968], [10.164, 1.349, 21.774], [3.778, 6.641, 20.134], [10.094, 1.222, 15.25], [10.164, 8.35, 21.775], [4.284, 1.984, 17.832], [0.246, 9.034, 15.329], [6.173, 8.343, 23.37], [8.365, 4.877, 19.279], [7.32, 3.097, 23.788], [0.915, 8.347, 23.363], [3.607, 10.227, 20.158], [3.505, 10.099, 22.275], [4.876, 10.099, 23.747], [7.127, 7.473, 17.249], [2.061, 10.096, 23.796], [3.892, 0.164, 16.531], [0.684, 10.113, 19.069], [4.882, 1.137, 19.647], [6.648, 1.312, 18.679], [10.122, 6.597, 23.73], [4.876, 6.597, 23.752], [3.925, 2.958, 20.114], [10.082, 8.382, 19.577], [9.456, 8.789, 17.642], [1.163, 5.677, 17.771], [5.434, 4.4, 16.577], [2.326, 2.745, 18.081], [8.753, 3.096, 22.255], [10.01, 1.305, 19.663], [2.388, 1.348, 21.98], [10.164, 4.844, 21.777], [8.908, 7.315, 13.791], [2.391, 8.349, 21.982], [4.914, 4.85, 21.792], [8.77, 10.031, 20.044], [10.12, 10.102, 23.729], [7.635, 1.345, 21.977], [5.638, 9.377, 11.58], [0.432, 10.412, 16.876], [8.258, 9.145, 11.766], [2.904, 4.692, 18.352], [9.681, 5.703, 17.929], [8.1, 3.638, 17.604], [3.204, 8.436, 18.958], [9.322, 7.096, 16.031], [3.152, 7.637, 13.223], [1.002, 6.478, 16.036], [9.517, 10.076, 13.847], [1.22, 2.28, 19.54], [3.829, 7.103, 16.996], [2.326, 9.348, 17.051], [5.295, 8.3, 13.335], [2.086, 1.255, 16.692], [7.589, 10.072, 15.645], [7.69, 5.527, 13.571], [9.509, 7.376, 11.435], [8.989, 4.71, 15.155], [7.366, 9.628, 17.893], [2.392, 8.01, 15.338]]}, "structure_after_r2SCAN": {"cell_angstrom": [10.5, 10.5, 29.0], "elements": "O O O O O Si Si O O O O O O O Si O O Si O O O Si Si Si Si O O Si O O O Si O Si O O O O O O O Si O O O Si O Si O O Si Si O O Si O Si O O Si Si O O O Si O Si O O Si O Si Hf Hf Hf Hf Hf O O O O Hf O O Hf O Hf Hf Hf O O O O Hf O Hf O O O O O O O O O O O O O O O Hf Hf O Hf O Hf O O O Hf O Hf O O O O Hf O Hf O Hf Hf Hf O O O O O O O O O Hf O O O O Gd Y O O Y O O O Gd O O Y Gd O Gd Y", "tags": "11101111001111100001111010001011000001101101100001000001001011000110000121212121212221212211122211122221221121121221221211112211111121221221221111111111111111111111", "positions_angstrom": [[2.588, 10.172, 10.392], [0.051, 0.015, 10.13], [2.162, 4.424, 9.912], [6.349, 4.383, 5.682], [6.97, 9.013, 9.214], [2.564, 7.168, 11.764], [1.852, 4.273, 11.49], [3.786, 6.925, 10.72], [3.03, 7.819, 6.035], [0.044, 4.913, 8.413], [1.311, 8.2, 11.354], [8.898, 5.16, 11.63], [7.13, 0.823, 10.7], [5.079, 4.675, 10.586], [1.194, 9.922, 11.179], [4.617, 9.996, 6.203], [5.6, 1.878, 5.689], [1.66, 4.864, 8.469], [2.139, 3.711, 7.437], [1.652, 5.81, 12.004], [6.156, 6.596, 11.98], [7.073, 1.752, 11.999], [2.607, 9.898, 8.775], [7.954, 4.515, 5.947], [5.326, 6.276, 10.633], [3.749, 8.804, 8.384], [10.024, 2.492, 7.368], [2.183, 3.877, 5.816], [5.786, 2.739, 12.171], [4.959, 3.397, 7.762], [7.47, 2.321, 15.417], [9.389, 3.651, 11.335], [3.728, 3.622, 5.386], [8.817, 10.15, 6.083], [9.662, 0.844, 5.351], [1.021, 2.878, 5.221], [1.15, 9.013, 8.381], [7.076, 0.773, 13.329], [6.185, 6.582, 9.286], [2.187, 6.271, 7.874], [0.466, 3.48, 11.752], [4.571, 3.314, 11.235], [5.723, 0.973, 8.161], [9.6, 8.2, 9.549], [3.109, 0.912, 8.191], [6.803, 7.678, 8.234], [1.872, 5.429, 5.407], [10.202, 9.527, 8.865], [5.679, 7.827, 7.065], [0.8, 10.401, 12.624], [5.149, 3.364, 6.134], [10.038, 2.383, 5.74], [9.385, 9.998, 7.584], [8.171, 4.303, 7.562], [5.798, 0.552, 6.579], [4.298, 2.238, 10.081], [9.48, 3.697, 8.31], [8.848, 3.365, 5.2], [8.431, 2.646, 12.209], [4.233, 8.568, 6.87], [6.969, 9.648, 10.741], [9.167, 3.191, 9.8], [7.244, 10.468, 6.2], [8.555, 5.945, 5.43], [9.135, 7.288, 6.149], [3.188, 3.559, 12.091], [4.435, 1.921, 8.521], [8.223, 7.359, 7.508], [0.26, 7.228, 6.327], [1.817, 6.752, 6.363], [8.934, 8.699, 5.348], [6.823, 0.913, 14.933], [0.73, 1.43, 23.16], [4.296, 4.975, 19.518], [3.324, 3.181, 22.075], [9.36, 3.056, 16.081], [8.572, 6.68, 22.052], [8.718, 3.204, 19.918], [2.208, 4.929, 21.78], [8.641, 6.819, 19.924], [7.453, 4.931, 21.767], [5.556, 6.354, 16.6], [4.695, 3.185, 23.548], [7.137, 10.175, 23.585], [5.989, 1.429, 23.171], [5.363, 1.254, 15.55], [3.325, 6.682, 22.072], [6.145, 2.779, 16.969], [8.57, 10.18, 22.051], [1.881, 3.178, 23.596], [0.644, 3.743, 16.893], [4.825, 9.934, 17.878], [9.391, 1.342, 17.541], [5.989, 4.93, 23.168], [9.939, 3.18, 23.527], [0.734, 4.928, 23.162], [4.026, 9.506, 14.877], [6.111, 5.257, 18.798], [1.037, 7.347, 18.869], [4.734, 1.437, 21.59], [4.735, 8.431, 21.588], [7.138, 6.68, 23.583], [1.88, 6.681, 23.589], [6.023, 6.608, 14.711], [7.454, 8.43, 21.764], [9.981, 1.434, 21.57], [3.558, 6.678, 19.98], [9.977, 1.29, 15.126], [9.982, 8.434, 21.572], [4.114, 2.046, 17.642], [0.125, 9.093, 15.193], [5.991, 8.428, 23.167], [8.152, 4.968, 19.086], [7.137, 3.182, 23.585], [0.733, 8.431, 23.16], [3.412, 10.35, 19.985], [3.322, 10.184, 22.071], [4.693, 10.184, 23.543], [7.065, 7.526, 17.144], [1.879, 10.181, 23.592], [3.73, 0.219, 16.412], [0.526, 10.185, 18.93], [4.708, 1.227, 19.474], [6.473, 1.427, 18.542], [9.94, 6.682, 23.526], [4.694, 6.682, 23.548], [3.764, 3.046, 19.917], [9.938, 8.446, 19.428], [9.363, 8.855, 17.489], [0.969, 5.712, 17.646], [5.243, 4.386, 16.412], [2.164, 2.815, 17.893], [8.571, 3.181, 22.052], [9.836, 1.398, 19.488], [2.206, 1.433, 21.777], [9.982, 4.929, 21.574], [8.767, 7.319, 13.701], [2.209, 8.434, 21.779], [4.732, 4.935, 21.589], [8.601, 10.11, 19.861], [9.938, 10.186, 23.525], [7.453, 1.43, 21.774], [5.599, 9.371, 11.527], [0.29, 10.439, 16.757], [8.228, 9.173, 11.709], [2.72, 4.762, 18.186], [9.505, 5.715, 17.785], [7.88, 3.707, 17.447], [3.042, 8.504, 18.85], [9.174, 7.192, 15.904], [3.204, 7.595, 13.174], [0.875, 6.551, 15.94], [9.464, 10.196, 13.721], [1.032, 2.367, 19.332], [3.81, 7.18, 16.885], [2.182, 9.388, 16.915], [5.351, 8.347, 13.376], [1.921, 1.285, 16.563], [7.481, 10.073, 15.52], [7.562, 5.507, 13.514], [9.514, 7.349, 11.456], [8.881, 4.711, 15.038], [7.252, 9.697, 17.805], [2.311, 8.026, 15.229]]}, "run_times": ["melt and quench of 2 cells with the learned potential PET-MAD, 64 runs (164 atoms): 1,919 to 4,267 s each on 4 vCPUs (AMD EPYC, Intel Xeon).", "r²SCAN relaxation in VASP, 128 runs (164 atoms): 941 to 3,904 s each on 16 vCPUs (AMD EPYC, Intel Xeon).", "HSE06 single point in VASP, 4 runs (164 atoms): 1,253 to 2,311 s each on 16 vCPUs (AMD EPYC, Intel Xeon)."]}